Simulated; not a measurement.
{"material": "amorphous Zr₁O₁.₂₂N₀.₅₂ on Si₃Ge", "family": "amorphous insulators on silicon, germanium and other cubic channels", "design": {"channel": "Si3Ge", "host": "Zr", "guest": null, "share": 0.2, "nitrogen": 0.3}, "what": "one periodic stack of amorphous Zr₁O₁.₂₂N₀.₅₂ and Si₃Ge(001), with two interfaces", "formula": "Zr42Ge24N26O61Si64", "method": "A stack is periodic, with two abrupt interfaces on Si₃Ge(001), and has no native oxide, interlayer, hydrogen or fixed charge. The insulator has just enough extra anions to take the electrons of the faces' cut bonds. The channel is an unstrained, ordered cell of eight atoms, and not a random alloy. The insulator was melted and quenched between the faces by the learned potential PET-MAD, with every mass set to 25 u, under restraints that keep the channel whole, its back bonds free of anions, the anions apart and the film unpolarised. Then r²SCAN relaxed it for up to about eight steps at one k-point, with the channel's inner planes held, and lined up the two sides by the potentials at their atoms. The insulator's edges are medians over 6 cells of the glass alone, which PET-MAD quenched and r²SCAN relaxed. They are from PBE0 with 1/ε∞ of exact exchange, in one snapshot of PET-MAD's zero-point and 300 K vibrations. The channel's edges are HSE06's at r²SCAN's lattice, with the valence edge raised as spin–orbit coupling raises r²SCAN's. The code is our DFT code, but for the channel's lattice and spin–orbit shift and the glass's ε∞, which are VASP's.", "check_against_measurements": {"summary": "This method failed its check, against internal photoemission from one group on 12 channels and photoemission from seven groups on silicon. Between channels, a change in the insulator's conduction edge over the channel's valence edge was 0.68 eV off (root mean square), where 0.5 was allowed and predicting no change gives 0.70. A change of insulator was 0.69 eV off for electrons, against 0.64, and 0.87 for holes, against 0.92. Without silica, both were about twice as far off as predicting no change. Against internal photoemission, the conduction edges of insulators other than silica lay 0.5 eV too low on silicon, on average, and 0.5 eV too high on germanium. Barriers for holes were 0.7 eV too high on average, and Al₂O₃'s and HfO₂'s on silicon 0.9 to 2.3 eV too high. Nine of the alloy channels weren't compared, SiGe among them. The channel's gap, which the barrier for electrons subtracts, is unchecked, as are the density, the permittivity and the bonds.", "properties": {}}, "caveats": ["The potential feels no long-range field, and it sets where the ions near the interface end up, and so the interface's dipole. Melting eight pairs again in r²SCAN moved their mean barriers by up to 0.7 eV, and the standard errors leave that out.", "A stack has a gap if r²SCAN gives it over 0.3 eV at its one k-point. The others are averaged in, and the mean is unsound if they are the majority.", "By our own rule, a cell is partly crystallised if its cations' strongest Bragg peak is over half a perfect crystal's. Glassy ones have 0.15 to 0.4 of it, and some lie between.", "The hybrid's gaps of these glasses can miss those of real films by about 2 eV either way. Silica's is 9.9 eV against a measured 8.9 (Afanas'ev and Stesmans, 2000)."], "against_photoemission": "This very pair wasn't compared. In the check's ZrO₂ on Si, the insulator's conduction edge over the channel's valence edge is 0.57 eV below the median of 3 series of measurements (whose values span 1.0 eV), and the barrier for holes is 0.30 eV above the median of 3 series of measurements (whose values span 0.6 eV). Nitrogen moves the valence edge, and this design may miss by another amount.", "this_stack": {"electron_barrier_ev": null, "hole_barrier_ev": null, "r2scan_gap_at_one_k_point_ev": 0.46}, "mean_of_all_stacks": {"electron_barrier_ev": null, "hole_barrier_ev": null, "percent_with_a_gap": 80.0}, "partly_crystallised": false, "strongest_bragg_peak_of_the_cations": 0.222, "mean_atom_of_the_channel_faces": {"bonds_to_insulator_anions": 1.938, "bonds_to_insulator_cations": 0.0, "bonds_along_the_face": 0.0, "share_with_under_four_bonds": 0.062}, "largest_force_left_ev_angstrom": 0.155, "quench_ps": 13.8, "structure_from_learned_potential": {"lattice_angstrom": [[10.99, 0.0, 0.0], [0.0, 10.99, 0.0], [0.0, 0.0, 29.702]], "sites_fractional": [["Si", 0.0102, 0.013, 0.4686], ["Si", 0.2136, 0.2236, 0.4672], ["Si", 0.978, 0.4815, 0.4756], ["Si", 0.2611, 0.7621, 0.4547], ["Si", 0.4662, 0.9416, 0.4691], ["Si", 0.7708, 0.2792, 0.4642], ["Si", 0.5128, 0.5123, 0.4604], ["Si", 0.7311, 0.7131, 0.4647], ["Ge", 0.1139, 0.3728, 0.422], ["Si", 0.3718, 0.1146, 0.4253], ["Ge", 0.1168, 0.8807, 0.416], ["Si", 0.3766, 0.6228, 0.4134], ["Ge", 0.6228, 0.3698, 0.4163], ["Si", 0.8731, 0.1251, 0.4213], ["Ge", 0.6184, 0.8594, 0.4193], ["Si", 0.8821, 0.6194, 0.4205], ["Si", 0.9951, 0.2475, 0.3719], ["Ge", 0.2517, 0.0039, 0.3708], ["Si", 0.9963, 0.7477, 0.3711], ["Ge", 0.2447, 0.4941, 0.3715], ["Si", 0.4927, 0.2408, 0.3732], ["Ge", 0.7469, 0.9978, 0.3735], ["Si", 0.4989, 0.7459, 0.3682], ["Ge", 0.7528, 0.5001, 0.3706], ["Si", 0.1236, 0.1264, 0.3238], ["Si", 0.3764, 0.3736, 0.3238], ["Si", 0.1236, 0.6264, 0.3238], ["Si", 0.3764, 0.8736, 0.3238], ["Si", 0.6236, 0.1264, 0.3238], ["Si", 0.8764, 0.3736, 0.3238], ["Si", 0.6236, 0.6264, 0.3238], ["Si", 0.8764, 0.8736, 0.3238], ["Si", 0.9986, 0.0014, 0.2785], ["Si", 0.2514, 0.2486, 0.2785], ["Si", 0.9986, 0.5014, 0.2785], ["Si", 0.2514, 0.7486, 0.2785], ["Si", 0.4986, 0.0014, 0.2785], ["Si", 0.7514, 0.2486, 0.2785], ["Si", 0.4986, 0.5014, 0.2785], ["Si", 0.7514, 0.7486, 0.2785], ["Ge", 0.1236, 0.3736, 0.2323], ["Si", 0.3764, 0.1264, 0.2323], ["Ge", 0.1236, 0.8736, 0.2323], ["Si", 0.3764, 0.6264, 0.2323], ["Ge", 0.6236, 0.3736, 0.2323], ["Si", 0.8764, 0.1264, 0.2323], ["Ge", 0.6236, 0.8736, 0.2323], ["Si", 0.8764, 0.6264, 0.2323], ["Si", 0.9986, 0.2486, 0.185], ["Ge", 0.2514, 0.0014, 0.185], ["Si", 0.9986, 0.7486, 0.185], ["Ge", 0.2514, 0.5014, 0.185], ["Si", 0.4986, 0.2486, 0.185], ["Ge", 0.7514, 0.0014, 0.185], ["Si", 0.4986, 0.7486, 0.185], ["Ge", 0.7514, 0.5014, 0.185], ["Si", 0.1236, 0.1264, 0.1388], ["Si", 0.3764, 0.3736, 0.1388], ["Si", 0.1236, 0.6264, 0.1388], ["Si", 0.3764, 0.8736, 0.1388], ["Si", 0.6236, 0.1264, 0.1388], ["Si", 0.8764, 0.3736, 0.1388], ["Si", 0.6236, 0.6264, 0.1388], ["Si", 0.8764, 0.8736, 0.1388], ["Si", 0.9978, 0.0036, 0.0906], ["Si", 0.254, 0.2476, 0.0924], ["Si", 0.0011, 0.5, 0.0925], ["Si", 0.252, 0.7512, 0.0905], ["Si", 0.4951, 0.0036, 0.092], ["Si", 0.7536, 0.2481, 0.0936], ["Si", 0.4959, 0.502, 0.0946], ["Si", 0.7586, 0.7474, 0.0934], ["Ge", 0.125, 0.3693, 0.0465], ["Si", 0.3759, 0.1295, 0.0425], ["Ge", 0.1238, 0.8787, 0.043], ["Si", 0.385, 0.6267, 0.0448], ["Ge", 0.6179, 0.3695, 0.0518], ["Si", 0.8832, 0.1394, 0.0429], ["Ge", 0.6292, 0.8737, 0.0495], ["Si", 0.8845, 0.6281, 0.045], ["Si", 0.021, 0.2466, 0.9924], ["Ge", 0.2316, 0.0248, 0.9915], ["Si", 0.0288, 0.7278, 0.9964], ["Ge", 0.2451, 0.5062, 0.9989], ["Si", 0.5234, 0.2372, 0.9988], ["Ge", 0.728, 0.0294, 0.0037], ["Si", 0.5376, 0.7269, 0.002], ["Ge", 0.729, 0.5125, 0.0075], ["Zr", 0.3096, 0.7235, 0.5503], ["O", 0.6603, 0.3364, 0.7034], ["Zr", 0.1278, 0.3496, 0.8984], ["O", 0.289, 0.9105, 0.7419], ["Zr", 0.6872, 0.1438, 0.6477], ["N", 0.4368, 0.2981, 0.6384], ["N", 0.8499, 0.1244, 0.6793], ["O", 0.4419, 0.2284, 0.8718], ["O", 0.6995, 0.2915, 0.6061], ["N", 0.7347, 0.1074, 0.7988], ["O", 0.6619, 0.5808, 0.6888], ["O", 0.1829, 0.6833, 0.4926], ["Zr", 0.6192, 0.241, 0.7648], ["O", 0.7711, 0.4228, 0.961], ["O", 0.7398, 0.6134, 0.7748], ["Zr", 0.3751, 0.4824, 0.7684], ["Zr", 0.8234, 0.3675, 0.5614], ["Zr", 0.2908, 0.3112, 0.6882], ["O", 0.1493, 0.8058, 0.5605], ["Zr", 0.8321, 0.385, 0.9022], ["N", 0.36, 0.8405, 0.4891], ["N", 0.4021, 0.4709, 0.7012], ["O", 0.7687, 0.5555, 0.875], ["O", 0.9668, 0.1313, 0.7692], ["O", 0.9521, 0.9276, 0.5096], ["Zr", 0.0567, 0.5383, 0.6972], ["O", 0.9749, 0.7004, 0.82], ["Zr", 0.6011, 0.7298, 0.7322], ["O", 0.5319, 0.5015, 0.5924], ["O", 0.512, 0.8073, 0.9569], ["O", 0.6195, 0.6097, 0.482], ["N", 0.7346, 0.8562, 0.7365], ["Zr", 0.3225, 0.2202, 0.8164], ["Zr", 0.9865, 0.234, 0.6572], ["O", 0.5177, 0.8637, 0.7816], ["O", 0.4495, 0.207, 0.5562], ["Zr", 0.8524, 0.6711, 0.6343], ["N", 0.941, 0.806, 0.5964], ["O", 0.0261, 0.5856, 0.6271], ["N", 0.6934, 0.7664, 0.6078], ["Zr", 0.2741, 0.7913, 0.6882], ["N", 0.6306, 0.621, 0.9782], ["O", 0.5595, 0.9837, 0.5098], ["N", 0.279, 0.983, 0.9348], ["Zr", 0.4512, 0.9979, 0.7308], ["N", 0.6208, 0.1305, 0.9752], ["O", 0.9788, 0.0166, 0.8632], ["Zr", 0.7886, 0.4732, 0.7269], ["N", 0.4789, 0.8247, 0.6905], ["O", 0.4901, 0.3121, 0.9522], ["N", 0.1369, 0.9062, 0.6752], ["Zr", 0.1233, 0.181, 0.5586], ["O", 0.4691, 0.1237, 0.7826], ["Zr", 0.8777, 0.7552, 0.761], ["O", 0.7108, 0.2388, 0.5137], ["O", 0.2749, 0.45, 0.9387], ["Zr", 0.6354, 0.5004, 0.8225], ["O", 0.5675, 0.7987, 0.865], ["Zr", 0.008, 0.7289, 0.5261], ["Zr", 0.1092, 0.4651, 0.588], ["Zr", 0.5158, 0.8411, 0.6222], ["O", 0.3396, 0.7262, 0.8999], ["O", 0.2345, 0.2965, 0.5961], ["O", 0.7859, 0.5354, 0.5898], ["O", 0.0054, 0.7768, 0.9442], ["Zr", 0.0915, 0.5636, 0.8163], ["O", 0.6194, 0.0924, 0.7135], ["O", 0.5765, 0.0237, 0.8819], ["Zr", 0.1818, 0.0029, 0.865], ["N", 0.5062, 0.5704, 0.8695], ["O", 0.977, 0.3388, 0.852], ["N", 0.5071, 0.3744, 0.7947], ["N", 0.9868, 0.3153, 0.5856], ["Zr", 0.1276, 0.0275, 0.739], ["O", 0.0147, 0.4914, 0.763], ["Zr", 0.3932, 0.3836, 0.5645], ["O", 0.1937, 0.1896, 0.8794], ["Zr", 0.4134, 0.7263, 0.8335], ["O", 0.116, 0.1373, 0.98], ["O", 0.197, 0.6428, 0.7135], ["O", 0.2793, 0.3983, 0.8466], ["Zr", 0.1702, 0.6882, 0.9165], ["O", 0.1175, 0.8229, 0.8722], ["O", 0.9128, 0.3926, 0.6862], ["Zr", 0.9265, 0.834, 0.8742], ["O", 0.2451, 0.2958, 0.5145], ["Zr", 0.641, 0.9443, 0.8231], ["O", 0.7832, 0.8004, 0.9127], ["O", 0.1461, 0.4043, 0.6617], ["Zr", 0.4271, 0.4112, 0.8932], ["N", 0.8612, 0.3862, 0.4894], ["O", 0.1248, 0.1786, 0.6956], ["O", 0.2639, 0.622, 0.8056], ["Zr", 0.545, 0.4364, 0.6591], ["O", 0.7542, 0.3706, 0.7852], ["N", 0.0127, 0.5395, 0.5297], ["Zr", 0.6544, 0.6751, 0.9096], ["O", 0.2743, 0.3219, 0.7577], ["N", 0.1474, 0.6334, 0.9831], ["Zr", 0.9038, 0.1661, 0.8308], ["Zr", 0.644, 0.6367, 0.5588], ["O", 0.9768, 0.9102, 0.7481], ["O", 0.6342, 0.3664, 0.8796], ["Zr", 0.8037, 0.8906, 0.5642], ["Zr", 0.0977, 0.9253, 0.6119], ["O", 0.3482, 0.9094, 0.8487], ["O", 0.8016, 0.8598, 0.8241], ["N", 0.7852, 0.7384, 0.5181], ["N", 0.7482, 0.0529, 0.5871], ["N", 0.1063, 0.1216, 0.4903], ["Zr", 0.6088, 0.1178, 0.5491], ["O", 0.0181, 0.0896, 0.6066], ["O", 0.3538, 0.1164, 0.6888], ["N", 0.899, 0.6473, 0.7023], ["O", 0.4575, 0.4549, 0.5059], ["N", 0.5273, 0.0247, 0.6173], ["Zr", 0.8228, 0.0307, 0.7384], ["Zr", 0.3767, 0.1271, 0.6173], ["O", 0.0891, 0.5448, 0.8842], ["O", 0.2357, 0.0443, 0.5835], ["O", 0.3267, 0.791, 0.6183], ["O", 0.2763, 0.5422, 0.5697], ["N", 0.9944, 0.3268, 0.9448], ["Zr", 0.4316, 0.9108, 0.9098], ["Zr", 0.6066, 0.1934, 0.9056], ["O", 0.7919, 0.2028, 0.8896], ["O", 0.492, 0.7398, 0.5605], ["O", 0.5036, 0.6258, 0.7812], ["N", 0.2047, 0.0786, 0.8011]]}, "structure_after_r2scan": {"lattice_angstrom": [[10.99, 0.0, 0.0], [0.0, 10.99, 0.0], [0.0, 0.0, 29.702]], "sites_fractional": [["Si", 0.0086, 0.0177, 0.4668], ["Si", 0.2139, 0.2245, 0.4647], ["Si", 0.974, 0.4847, 0.4741], ["Si", 0.2603, 0.7695, 0.4534], ["Si", 0.4666, 0.9487, 0.4686], ["Si", 0.769, 0.2809, 0.4625], ["Si", 0.5108, 0.5172, 0.4596], ["Si", 0.7296, 0.7163, 0.4634], ["Ge", 0.1132, 0.3749, 0.4214], ["Si", 0.3723, 0.1163, 0.4248], ["Ge", 0.1145, 0.8844, 0.415], ["Si", 0.3733, 0.6264, 0.4133], ["Ge", 0.6188, 0.3717, 0.4162], ["Si", 0.8716, 0.1276, 0.4201], ["Ge", 0.6173, 0.8634, 0.4193], ["Si", 0.881, 0.6228, 0.4198], ["Si", 0.9955, 0.2485, 0.3711], ["Ge", 0.253, 0.0051, 0.37], ["Si", 0.9966, 0.7486, 0.3703], ["Ge", 0.2448, 0.4952, 0.3707], ["Si", 0.4923, 0.2413, 0.3723], ["Ge", 0.747, 0.9987, 0.3726], ["Si", 0.4993, 0.7466, 0.3681], ["Ge", 0.7519, 0.5, 0.3703], ["Si", 0.1236, 0.1264, 0.3238], ["Si", 0.3764, 0.3736, 0.3238], ["Si", 0.1236, 0.6264, 0.3238], ["Si", 0.3764, 0.8736, 0.3238], ["Si", 0.6236, 0.1264, 0.3238], ["Si", 0.8764, 0.3736, 0.3238], ["Si", 0.6236, 0.6264, 0.3238], ["Si", 0.8764, 0.8736, 0.3238], ["Si", 0.9986, 0.0014, 0.2785], ["Si", 0.2514, 0.2486, 0.2785], ["Si", 0.9986, 0.5014, 0.2785], ["Si", 0.2514, 0.7486, 0.2785], ["Si", 0.4986, 0.0014, 0.2785], ["Si", 0.7514, 0.2486, 0.2785], ["Si", 0.4986, 0.5014, 0.2785], ["Si", 0.7514, 0.7486, 0.2785], ["Ge", 0.1236, 0.3736, 0.2323], ["Si", 0.3764, 0.1264, 0.2323], ["Ge", 0.1236, 0.8736, 0.2323], ["Si", 0.3764, 0.6264, 0.2323], ["Ge", 0.6236, 0.3736, 0.2323], ["Si", 0.8764, 0.1264, 0.2323], ["Ge", 0.6236, 0.8736, 0.2323], ["Si", 0.8764, 0.6264, 0.2323], ["Si", 0.9986, 0.2486, 0.185], ["Ge", 0.2514, 0.0014, 0.185], ["Si", 0.9986, 0.7486, 0.185], ["Ge", 0.2514, 0.5014, 0.185], ["Si", 0.4986, 0.2486, 0.185], ["Ge", 0.7514, 0.0014, 0.185], ["Si", 0.4986, 0.7486, 0.185], ["Ge", 0.7514, 0.5014, 0.185], ["Si", 0.1236, 0.1264, 0.1388], ["Si", 0.3764, 0.3736, 0.1388], ["Si", 0.1236, 0.6264, 0.1388], ["Si", 0.3764, 0.8736, 0.1388], ["Si", 0.6236, 0.1264, 0.1388], ["Si", 0.8764, 0.3736, 0.1388], ["Si", 0.6236, 0.6264, 0.1388], ["Si", 0.8764, 0.8736, 0.1388], ["Si", 0.9978, 0.0041, 0.0909], ["Si", 0.2527, 0.2482, 0.0927], ["Si", 0.0014, 0.5008, 0.0919], ["Si", 0.2514, 0.7507, 0.0907], ["Si", 0.4945, 0.0042, 0.0921], ["Si", 0.7524, 0.2482, 0.0939], ["Si", 0.4958, 0.5023, 0.0949], ["Si", 0.7594, 0.7464, 0.0937], ["Ge", 0.1247, 0.3686, 0.0457], ["Si", 0.373, 0.1292, 0.0428], ["Ge", 0.1232, 0.8785, 0.0433], ["Si", 0.3834, 0.6255, 0.0448], ["Ge", 0.6178, 0.3699, 0.0522], ["Si", 0.8861, 0.1427, 0.0427], ["Ge", 0.6256, 0.8679, 0.0503], ["Si", 0.8845, 0.6288, 0.0439], ["Si", 0.0245, 0.2474, 0.9907], ["Ge", 0.23, 0.0225, 0.9922], ["Si", 0.0309, 0.7298, 0.9959], ["Ge", 0.2452, 0.5056, 0.9985], ["Si", 0.5199, 0.2385, 0.0008], ["Ge", 0.7178, 0.0372, 0.0116], ["Si", 0.5371, 0.7211, 0.0022], ["Ge", 0.7318, 0.5087, 0.0078], ["Zr", 0.3062, 0.7311, 0.5485], ["O", 0.6466, 0.3355, 0.6988], ["Zr", 0.1234, 0.347, 0.8921], ["O", 0.2831, 0.9109, 0.7398], ["Zr", 0.684, 0.1468, 0.6486], ["N", 0.4118, 0.3075, 0.6384], ["N", 0.8464, 0.1296, 0.68], ["O", 0.4414, 0.2248, 0.8749], ["O", 0.6871, 0.2844, 0.6014], ["N", 0.7296, 0.1153, 0.7984], ["O", 0.6406, 0.5831, 0.6885], ["O", 0.1813, 0.6927, 0.4916], ["Zr", 0.6136, 0.2409, 0.7639], ["O", 0.7743, 0.4173, 0.9615], ["O", 0.734, 0.6148, 0.7728], ["Zr", 0.3664, 0.4737, 0.7745], ["Zr", 0.8143, 0.367, 0.5594], ["Zr", 0.2792, 0.3096, 0.6924], ["O", 0.1451, 0.8109, 0.5606], ["Zr", 0.83, 0.3785, 0.9021], ["N", 0.3594, 0.8475, 0.4875], ["N", 0.3857, 0.4688, 0.7065], ["O", 0.7656, 0.5483, 0.8744], ["O", 0.963, 0.1204, 0.7719], ["O", 0.9499, 0.9316, 0.5076], ["Zr", 0.0502, 0.54, 0.6975], ["O", 0.9457, 0.7128, 0.8189], ["Zr", 0.5894, 0.7299, 0.7338], ["O", 0.5203, 0.5069, 0.5942], ["O", 0.5174, 0.8026, 0.9569], ["O", 0.619, 0.6137, 0.4798], ["N", 0.7228, 0.8607, 0.739], ["Zr", 0.3256, 0.2105, 0.8189], ["Zr", 0.9838, 0.24, 0.6574], ["O", 0.5072, 0.8539, 0.7826], ["O", 0.4426, 0.2127, 0.5579], ["Zr", 0.8491, 0.6729, 0.6315], ["N", 0.936, 0.8112, 0.5947], ["O", 0.0211, 0.5889, 0.6272], ["N", 0.6892, 0.7668, 0.6057], ["Zr", 0.2691, 0.7982, 0.6849], ["N", 0.6299, 0.615, 0.979], ["O", 0.5566, 0.9933, 0.51], ["N", 0.275, 0.9775, 0.9353], ["Zr", 0.4452, 0.9966, 0.7302], ["N", 0.6154, 0.1281, 0.978], ["O", 0.987, 0.0097, 0.868], ["Zr", 0.7704, 0.4772, 0.7226], ["N", 0.4758, 0.8282, 0.6897], ["O", 0.4889, 0.3125, 0.9541], ["N", 0.1347, 0.9187, 0.6727], ["Zr", 0.1178, 0.1909, 0.5559], ["O", 0.4745, 0.1094, 0.7858], ["Zr", 0.8663, 0.7557, 0.7577], ["O", 0.7096, 0.2349, 0.5114], ["O", 0.2741, 0.4603, 0.9375], ["Zr", 0.6356, 0.4964, 0.8221], ["O", 0.5726, 0.7986, 0.8658], ["Zr", 0.006, 0.7355, 0.5244], ["Zr", 0.1006, 0.4733, 0.5854], ["Zr", 0.515, 0.8474, 0.6212], ["O", 0.3423, 0.7257, 0.9015], ["O", 0.2185, 0.3142, 0.5907], ["O", 0.7784, 0.5356, 0.5879], ["O", 0.0158, 0.7809, 0.9434], ["Zr", 0.0936, 0.6085, 0.8164], ["O", 0.6158, 0.0918, 0.7134], ["O", 0.5735, 0.023, 0.8835], ["Zr", 0.182, 0.994, 0.8646], ["N", 0.5069, 0.5677, 0.87], ["O", 0.9677, 0.3206, 0.852], ["N", 0.5034, 0.3656, 0.7981], ["N", 0.9766, 0.3228, 0.5848], ["Zr", 0.1208, 0.0259, 0.7391], ["O", 0.0415, 0.5104, 0.7661], ["Zr", 0.3844, 0.3902, 0.5636], ["O", 0.197, 0.1855, 0.8777], ["Zr", 0.4204, 0.7243, 0.8344], ["O", 0.1124, 0.132, 0.9799], ["O", 0.1835, 0.6563, 0.7083], ["O", 0.2849, 0.3948, 0.8476], ["Zr", 0.1749, 0.6798, 0.9168], ["O", 0.1176, 0.7993, 0.8654], ["O", 0.9059, 0.3947, 0.6887], ["Zr", 0.9218, 0.8314, 0.8747], ["O", 0.2475, 0.2982, 0.5112], ["Zr", 0.6282, 0.953, 0.8226], ["O", 0.7876, 0.785, 0.9146], ["O", 0.1353, 0.4001, 0.6636], ["Zr", 0.4277, 0.4092, 0.8945], ["N", 0.8576, 0.3886, 0.488], ["O", 0.1178, 0.1803, 0.6977], ["O", 0.2729, 0.6309, 0.8054], ["Zr", 0.5228, 0.4419, 0.6608], ["O", 0.744, 0.375, 0.7803], ["N", 0.0117, 0.5463, 0.527], ["Zr", 0.6515, 0.67, 0.9104], ["O", 0.2736, 0.3097, 0.7619], ["N", 0.1454, 0.6315, 0.9835], ["Zr", 0.8996, 0.1499, 0.8342], ["Zr", 0.6358, 0.6369, 0.5575], ["O", 0.9703, 0.9064, 0.7445], ["O", 0.6341, 0.3612, 0.8802], ["Zr", 0.7966, 0.8921, 0.5622], ["Zr", 0.0894, 0.935, 0.61], ["O", 0.3518, 0.9075, 0.8505], ["O", 0.7956, 0.8894, 0.8289], ["N", 0.7831, 0.7402, 0.5167], ["N", 0.7391, 0.0491, 0.5887], ["N", 0.1044, 0.1267, 0.4881], ["Zr", 0.6044, 0.1264, 0.551], ["O", 0.0139, 0.1012, 0.6061], ["O", 0.3518, 0.1207, 0.6908], ["N", 0.8862, 0.6446, 0.7004], ["O", 0.4617, 0.4622, 0.5067], ["N", 0.5204, 0.0332, 0.6189], ["Zr", 0.8168, 0.0336, 0.739], ["Zr", 0.3684, 0.1313, 0.6178], ["O", 0.0901, 0.5425, 0.879], ["O", 0.2292, 0.055, 0.5814], ["O", 0.3276, 0.8013, 0.6164], ["O", 0.2696, 0.5509, 0.5678], ["N", 0.0008, 0.3268, 0.9429], ["Zr", 0.4308, 0.9079, 0.9117], ["Zr", 0.6045, 0.1911, 0.9079], ["O", 0.7889, 0.1942, 0.8923], ["O", 0.4891, 0.7453, 0.5589], ["O", 0.5043, 0.6151, 0.7824], ["N", 0.2046, 0.0691, 0.8017]]}, "definitions": "The barrier for holes is the channel's valence edge less the insulator's, and that for electrons is the insulator's conduction edge less the channel's. By our own rule, the glass's valence edge passes over one filled level for every 20 anions, which in oxides usually puts it 0.2 to 0.7 eV under the highest, and with nitrogen can put it further. Its conduction edge passes over up to as many empty levels that are spread over fewer than ten atoms.", "notes_on_the_results": {"why_null": "On silicon, melts by this potential put the conduction edges of Al₂O₃, AlN and ZrO₂ 0.9 to 1.7 eV below those from internal photoemission. Si₃Ge wasn't compared, but its faces are mostly silicon, so its barriers are left null too where the cations are mostly Al or mostly Zr."}, "run_times": ["r²SCAN and HSE06 on the channel's crystal in our DFT code (8 atoms): 120 s on 16 vCPUs (Intel Xeon).", "melt, quench and vibrations of the glass with PET-MAD, 6 runs (104 atoms): 971 to 1,063 s each on 4 vCPUs (Intel Xeon).", "r²SCAN relaxation of the glass in our DFT code, 6 runs (104 atoms): 170 to 737 s each on 16 vCPUs (AMD EPYC, Intel Xeon).", "levels of the glass in our DFT code, once with HSE06 and twice with dielectric-dependent PBE0, 6 runs (104 atoms): 196 to 288 s each on 16 vCPUs (AMD EPYC).", "melt and quench of the insulator on the channel with PET-MAD, 10 runs (217 atoms): 810 to 1,331 s each on 16 vCPUs (AMD EPYC, Intel Xeon).", "r²SCAN relaxation of the stack in our DFT code, 10 runs (217 atoms): 158 to 389 s each on 16 vCPUs (AMD EPYC, Intel Xeon)."]}